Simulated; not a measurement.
{"formula": "Nb2Se3S", "space_group": "P-6m2", "property": "relaxed structure and formation energy", "method": {"name": "r²SCAN+rVV10", "program": "dft", "known_error": "On layered crystals in our tests, it missed measured formation enthalpies by 0.08 eV per atom and volumes by 1.9% on average. Its competing phases and elements may have used any of our builds. Put on one zero, their energies agreed within 0.13 meV per atom in nine of ten, but about one magnetic run in fifty ended in another state."}, "notes": ["The hull is built from a list of measured and predicted phases of these elements, in the same method. Most of those were relaxed by a learned potential and then loosely by DFT, which in a few left the potential's cell as it was.", "In our tests the cohesive energies of 22 transition metals missed by 0.4 eV per atom on average, and a compound carries its elements' errors in proportion.", "The states at the Fermi level are averaged over about 0.1 eV.", "A label such as Nb1 counts that element's sites, in the structure's order.", "The formation energy is relative to bcc Nb, trigonal Se and orthorhombic S₈.", "r²SCAN+rVV10 can give a metal moments that are too large, or that the real one lacks, and can choose the wrong order."], "caution": "Some of these results are doubtful; see the notes after them.", "structure": {"cell": {"a": 3.438, "c": 25.653}, "sites": [["Nb", "1a", 0, 0, 0], ["Nb", "1b", 0, 0, 0.5], ["Nb", "2h", "1/3", "2/3", 0.2456], ["Se", "2g", 0, 0, 0.1802], ["Se", "2g", 0, 0, 0.3111], ["Se", "2h", "1/3", "2/3", 0.4345], ["S", "2h", "1/3", "2/3", 0.0597]], "relaxed_in": "r²SCAN+rVV10", "before_relaxation": {"source": "a calculated one from the Alexandria database", "space_group": "P3m1", "cell": {"a": 3.451, "c": 27.908}, "sites": [["Nb", "1a", 0, 0, 0], ["Nb", "1a", 0, 0, 0.4964], ["Nb", "1b", "1/3", "2/3", 0.246], ["Nb", "1b", "1/3", "2/3", 0.7477], ["Se", "1a", 0, 0, 0.1853], ["Se", "1a", 0, 0, 0.3068], ["Se", "1a", 0, 0, 0.687], ["Se", "1a", 0, 0, 0.8085], ["Se", "1b", "1/3", "2/3", 0.4357], ["Se", "1b", "1/3", "2/3", 0.5572], ["S", "1b", "1/3", "2/3", 0.0551], ["S", "1b", "1/3", "2/3", 0.9449]]}}, "values": {"formation_energy_eV_per_atom": -1.054, "energy_above_hull_meV_per_atom": 14, "cohesive_energy_eV_per_atom": 5.17, "band_gap_eV": 0.0, "states_at_fermi_level_per_eV_per_atom": 0.33, "unenhanced_sommerfeld_coefficient_mJ_per_K2_per_mol_of_atoms": 0.79, "density_g_per_cm3": 5.75, "volume_Å3_per_atom": 21.88, "magnetic_order": "ferromagnetic", "kind_of_order_is_decided_in_this_method": false, "net_moment_μB_per_formula_unit": 1.72, "dimensions_of_bonding": 2, "is_polar": false, "nearest_neighbours_Å": {"Nb–S": 2.51, "Nb–Se": 2.6}, "neighbours": {"Nb1": "6 S at 2.51 Å and 6 Nb at 3.44 Å [NbS₆ trigonal prism]", "Nb2 and Nb3": "6 Se at 2.60 Å and 6 Nb at 3.44 Å [NbSe₆ trigonal prism]", "Se1, Se2 and Se3": "3 Nb at 2.60 Å", "S": "3 Nb at 2.51 Å"}, "lowest_mixture_of_other_formulas": [{"formula": "NbSe2", "space_group": "P6_3/mmc", "share_of_atoms": 0.6, "formation_energy_eV_per_atom": -1.009, "structure_is_from": "the Materials Project"}, {"formula": "Nb3S5", "space_group": "P1", "share_of_atoms": 0.267, "formation_energy_eV_per_atom": -1.335, "structure_is_from": "the Materials Project"}, {"formula": "NbSe3", "space_group": "P2_1/m", "share_of_atoms": 0.133, "formation_energy_eV_per_atom": -0.801, "structure_is_from": "the Materials Project"}], "energy_above_that_mixture_meV_per_atom": 14}, "notes_on_the_results": {"notes": ["DFT reaches this structure both by itself and after a learned potential has taken the relaxation's first steps. No distortion of lower symmetry was looked for, except any that an order of spins or orbitals brings, so the crystal may be unstable against one.", "The crystal's relaxation began in space group P3m1 with 12 atoms in the primitive cell, and ended within 0.03 Å of the higher symmetry of space group P-6m2.", "Through its 6 S, Nb1 shares edges with 6 Nb. Through their 6 Se, Nb2 and Nb3 each share edges with 6 Nb.", "The strongest bonds, judged by their lengths, form layers, and the shortest contact between those is Se–S at 3.67 Å.", "Another structure of this formula, one from OQMD in space group P3m1, lies 7 meV per atom below the crystal. That structure has a formation energy of −1.061 eV per atom and 21.6 Å³ per atom, and is listed with 6 atoms in its primitive cell. On its own mesh of k-points, that structure's gap is zero in r²SCAN+rVV10 (a full calculation may find another magnetic order, and a gap that differs by about 1 eV).", "The magnetic order is undecided, since the lowest states are too close to rank with confidence."]}, "run_times": {"relaxation_and_ground_state": ["The learned potential PET-MAD, first guess at the structure, which DFT may not use (12 atoms): 12 s on 4 vCPUs (AMD EPYC).", "r²SCAN+rVV10 single point, 3 runs (12 atoms): from 14 s to 17 s (both of those: 49 k-points, spin-polarised) on 4 vCPUs, summing to 47 s.", "r²SCAN+rVV10 single point, 17 runs (spin-polarised, light settings): from 7 s (12 atoms, 225 k-points) to 40 s (24 atoms, 144 k-points) on 16 vCPUs, summing to 5.3 min.", "r²SCAN+rVV10 relaxation, 9 runs (12 atoms): from 9 s (64 k-points, spin-polarised, 5 steps) to 1.7 min (392 k-points, spin-polarised, 4 steps) on 16 vCPUs, summing to 5.6 min.", "r²SCAN+rVV10 single point with band energies, 3 runs (12 atoms, 392 k-points, spin-polarised): from 22 s (bands at 31 k-points) to 35 s (bands at 107 k-points) on 16 vCPUs (AMD EPYC), summing to 82 s.", "Together these used 3.4 vCPU-hours."]}}